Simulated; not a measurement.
{"formula": "Rb2BiNpSe4", "space_group": "P2/m", "property": "magnetic ground state among collinear orders", "method": {"name": "r²SCAN+rVV10", "program": "dft", "known_error": "On compounds of Ce, Yb and the actinides in our tests, it told rightly whether a magnet has a net moment or is an antiferromagnet in 29 of 41, and gave moments to 30 of 43 that have no magnetic order."}, "notes": ["The moments are spins alone, and a site's is that within a sphere whose radius is about 0.4 of its atom's shortest bond.", "The values with spin–orbit coupling rest on a further run, with no atom moved and the spins started along c. All the others leave it out. A small change in an actinide's spin doesn't show that the coupling matters little.", "A partly filled 5f shell has several states in r²SCAN, and a calculation can end in one that is up to 0.1 eV per atom above the lowest, with another gap and another ranking of the magnetic orders.", "The moments on neptunium are the spins alone, without the orbital moment, which opposes the spin and is usually as large or larger. The real moments on neptunium, and their order, may be quite different, or they may vanish.", "This is the lowest state found from 11 collinear starts.", "r²SCAN puts the filled 5f levels of neptunium too high and the empty ones too low, so the real gap may be much wider than r²SCAN's.", "The ground state's band edges weren't searched for again with spin–orbit coupling, so its gap with that may be too wide. The ground state's two gaps alone don't show whether spin–orbit coupling has inverted the bands.", "With spin–orbit coupling a gap in r²SCAN+rVV10 is usually too narrow, unless the bands are inverted, so it needn't be nearer the real one than the gap without."], "structure": {"cell": {"a": 7.485, "b": 4.313, "c": 8.287, "beta": 107.48}, "sites": [["Rb", "1a", 0, 0, 0], ["Rb", "1e", 0.5, 0.5, 0], ["Bi", "1f", 0, 0.5, 0.5], ["Np", "1g", 0.5, 0, 0.5], ["Se", "2m", 0.2355, 0, 0.7049], ["Se", "2n", 0.2668, 0.5, 0.2977]], "relaxed_in": "r²SCAN+rVV10", "starting_structure": "a calculated one from the Alexandria database"}, "values": {"magnetic_order": "antiferromagnetic", "kind_of_order_is_decided_in_this_method": null, "net_moment_μB_per_formula_unit": 0.0, "site_moments_μB": {"Np": [3.74, -3.74]}, "with_spin_orbit": {"sizes_of_spin_moments_μB": {"Np": 3.6}}, "without_it_on_the_same_k_points": {"sizes_of_spin_moments_μB": {"Np": 3.75}}, "list_of_orders": null}, "ground_state": {"method": "r²SCAN+rVV10", "program": "dft", "energy_above_hull_meV_per_atom": 0}, "notes_on_the_results": {"notes": ["Spins are opposed in all of the Np–Np pairs at 4.31 Å. The spins form (120) layers 2.1 Å apart, two up and two down.", "The runs that ranked the magnetic orders may have filled the f orbitals differently, so their differences in energy aren't given. Another order may be as low or lower, so the one that is given isn't established.", "A run with spin–orbit coupling can settle in several states, so it was started both afresh and from the saved density of a run without the coupling. The two ended 2 meV per Np atom apart, which is too close to rank. The values with the coupling are those of the start from the density, and the fresh start had a gap of 0.43 eV. These starts can't rule out a still lower state. Each run that read the density was on the DFT code, and its time includes a repeat of the run that saved it."]}}